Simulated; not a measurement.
{"formula": "KThReN4", "space_group": "P2_1/m", "property": "relaxed structure and formation energy", "method": {"name": "r²SCAN", "program": "our DFT code", "known_error": "On compounds other than oxides and halides in our tests, it missed measured formation enthalpies by 0.06 eV per atom and volumes by 1.6% on average. Its competing phases and elements may have used any of our builds. Put on one zero, their energies agreed within 0.13 meV per atom in nine of ten, but about one magnetic run in fifty ended in another state."}, "notes": ["The values with spin–orbit coupling rest on a further run, with no atom moved. All the others leave it out. In our tests on ThN and ThTe, the coupling raised the formation energy by 0.01 eV per atom in our DFT code, but by 0.06 and 0.03 in VASP.", "The hull is built from a list of measured and predicted phases of these elements, in the same method. Most of those were relaxed by a learned potential and then loosely by DFT, which in a few left the potential's cell as it was.", "In our tests the cohesive energies of 22 transition metals missed by 0.4 eV per atom on average, and a compound carries its elements' errors in proportion.", "In our tests the cohesive energies of Th to Cm missed by up to 1 eV per atom.", "A label such as N1 counts that element's sites, in the structure's order.", "The formation energy is relative to bcc K, fcc Th, hcp Re and N₂ molecules.", "Our list of phases has no other structure of this formula, so none was compared.", "Thorium has no stable isotope, so this crystal is radioactive.", "The gap in r²SCAN is typically 20 to 30% too narrow, by our tests."], "values": {"formation_energy_eV_per_atom": -0.898, "energy_above_hull_meV_per_atom": 19, "cohesive_energy_eV_per_atom": 5.68, "band_gap_eV": 2.76, "gap_is_direct": false, "least_direct_gap_eV": 2.84, "density_g_per_cm3": 5.87, "volume_Å3_per_atom": 20.74, "magnetic_order": "none", "formation_energy_with_spin_orbit_eV_per_atom": -0.888, "band_gap_with_spin_orbit_eV": 2.74, "least_direct_gap_with_spin_orbit_eV": 2.84, "dimensions_of_bonding": 3, "is_polar": false, "nearest_neighbours_Å": {"Re–N": 1.78, "Th–N": 2.4, "K–N": 2.8}, "neighbours": {"K": "6 N at 2.80 to 3.15 Å", "Th": "6 N at 2.40 to 2.54 Å, 4 Re (1 at 3.19, 1 at 3.22 and 2 at 3.47 Å), 1 K at 3.79 Å and 2 Th at 3.99 Å [2 more N at 3.30 Å]", "Re": "4 N (1 at 1.78, 1 at 1.81 and 2 at 1.83 Å) and 4 Th (1 at 3.19, 1 at 3.22 and 2 at 3.47 Å) [ReN₄ tetrahedron, angles 101 to 118°]", "N1": "1 Re at 1.78 Å, 1 Th at 2.52 Å and 1 K at 2.80 Å", "N2": "1 Re at 1.81 Å, 1 Th at 2.44 Å and 3 K (1 at 2.82 and 2 at 3.15 Å)", "N3": "1 Re at 1.83 Å, 2 Th at 2.40 and 2.54 Å and 1 K at 2.97 Å"}, "shortest_distances_of_other_pairs_Å": {"K–Re": 3.55}, "lowest_mixture_of_other_formulas": [{"formula": "K2ReN3", "space_group": "Cmce", "share_of_atoms": 0.429, "formation_energy_eV_per_atom": -0.489, "structure_is_by_analogy": true}, {"formula": "Th3ReN6", "space_group": "Cmc2_1", "share_of_atoms": 0.357, "formation_energy_eV_per_atom": -1.466, "structure_is_from": "Alexandria"}, {"formula": "ThReN3", "space_group": "Ima2", "share_of_atoms": 0.179, "formation_energy_eV_per_atom": -1.027, "structure_is_from": "Alexandria"}, {"formula": "N2", "space_group": "Pa-3", "share_of_atoms": 0.036, "formation_energy_eV_per_atom": -0.016, "structure_is_from": "the Materials Project"}], "energy_above_that_mixture_meV_per_atom": 19}, "structure": {"cell": {"a": 6.275, "b": 5.906, "c": 7.883, "beta": 96.3}, "sites": [["K", "2e", 0.1484, 0.25, 0.3877], ["Th", "2e", 0.2936, 0.25, 0.9334], ["Re", "2e", 0.7852, 0.25, 0.8512], ["N", "2e", 0.9382, 0.25, 0.0548], ["N", "2e", 0.9931, 0.25, 0.7098], ["N", "4f", 0.4017, 0.512, 0.1592]], "relaxed_in": "r²SCAN", "before_relaxation": {"source": "a calculated one from the Alexandria database", "space_group": "P2_1/m", "cell": {"a": 6.298, "b": 6.001, "c": 7.905, "beta": 97.35}, "sites": [["K", "2e", 0.1546, 0.25, 0.3908], ["Th", "2e", 0.2961, 0.25, 0.9354], ["Re", "2e", 0.7856, 0.25, 0.8516], ["N", "2e", 0.9466, 0.25, 0.0565], ["N", "2e", 0.9924, 0.25, 0.7092], ["N", "4f", 0.4046, 0.5136, 0.1583]]}}, "notes_on_the_results": {"notes": ["DFT reaches this structure both by itself and after a learned potential has taken the relaxation's first steps. No distortion of lower symmetry was looked for, except any that an order of spins or orbitals brings, so the crystal may be unstable against one.", "Through its 6 N, Th shares edges with 2 Th and 2 Re, and corners with 2 Re. Through its 4 N, Re shares edges with 2 Th, and corners with 2 Th. That count leaves out K.", "No moments survive from a start with parallel spins.", "The band gap is indirect, from a point near k = (0.2, 0, −0.42) to the zone-boundary point k = (0.5, 0, 0). The least direct gap lies at a point near k = (0.39, 0, −0.09). Here k is in the reciprocal axes of the conventional cell."]}, "run_times": {"relaxation_and_ground_state": ["The learned potential PET-MAD, first guess at the structure, which DFT may not use (14 atoms): 19 s on 4 vCPUs (AMD EPYC).", "Our DFT code, r²SCAN single point, 3 runs (14 atoms): from 11 s (24 k-points) to 27 s (36 k-points, spin-polarised) on 4 vCPUs (Intel Xeon), summing to 62 s.", "Our DFT code, r²SCAN single point (14 atoms, 150 k-points): 9 s on 16 vCPUs (Intel Xeon).", "Our DFT code, r²SCAN relaxation, 2 runs (14 atoms, 36 k-points): 9 s (2 steps) and 11 s (12 steps) on 16 vCPUs.", "Our DFT code, r²SCAN relaxation (14 atoms, 24 k-points, 5 steps): 21 s on 4 vCPUs (Intel Xeon).", "Our DFT code, r²SCAN single point with band energies (14 atoms, 36 k-points, bands at 97 k-points): 10 s on 16 vCPUs (Intel Xeon).", "Our DFT code, r²SCAN single point with band energies, 2 runs (14 atoms, 36 k-points, bands at 35 k-points): 23 to 26 s each on 4 vCPUs (Intel Xeon).", "Our DFT code, r²SCAN+SOC single point with band energies (14 atoms, 24 k-points, bands at 16 k-points): 13 s on 16 vCPUs (Intel Xeon).", "Together these used 24 vCPU-minutes."]}}